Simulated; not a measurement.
{"formula": "BaMgTe2", "space_group": "Pnma", "property": "electronic permittivity and Born charges", "method": {"name": "HSE06 perturbation theory, with the ions held, on the structure from r²SCAN+rVV10", "program": "dft", "known_error": "In our tests of HSE06 on 19 crystals without moments, the electronic permittivity was typically 2% from the measured one, and at worst 35% too low."}, "notes": ["Those differ slightly, which adds to the error of any difference between the runs, and can by itself fail a check.", "The indices and the reflectance, at normal incidence, hold well below the gap and above the vibrations, and the polarisability is by Clausius and Mossotti's relation. A single permittivity is a mean over directions, and the single index and the reflectance follow from the mean electronic permittivity. The principal indices are listed lowest first, and the birefringence is their spread.", "Tensors have x along a and y in the plane of a and b, and a Born tensor is that of the atom at its site's listed position, with a row for each direction of the field. An element's sites are numbered in the structure's order.", "The structure's stability wasn't tested in HSE06.", "The values leave out spin–orbit coupling.", "The remaining notes are on the crystal's structure and ground state.", "The gap in r²SCAN+rVV10 is typically 20 to 30% too narrow, by our tests.", "With spin–orbit coupling a gap in r²SCAN+rVV10 is usually too narrow, so it needn't be nearer the real one than the gap without."], "values": {"electronic_permittivity": 6.15, "refractive_index": 2.48, "principal_refractive_indices": [2.441, 2.478, 2.521], "birefringence": 0.079, "reflectance_below_the_gap": 0.181, "electronic_polarisability_Å3_per_formula_unit": 21.0, "electronic_permittivity_tensor": [[6.35, 0, 0], [0, 5.96, 0], [0, 0, 6.14]], "born_charges_e": [{"site": "Ba", "mean": 2.66, "tensor": [[2.72, 0, -0.17], [0, 2.87, 0], [-0.19, 0, 2.4]]}, {"site": "Mg", "mean": 2.28, "tensor": [[2.39, 0, 0.24], [0, 1.95, 0], [0.34, 0, 2.49]]}, {"site": "Te1", "mean": -2.48, "tensor": [[-2.8, 0, -0.27], [0, -2.12, 0], [-0.2, 0, -2.51]]}, {"site": "Te2", "mean": -2.46, "tensor": [[-2.32, 0, -0.03], [0, -2.7, 0], [0.14, 0, -2.37]]}]}, "structure": {"cell": {"a": 8.009, "b": 4.632, "c": 14.987}, "sites": [["Ba", "4c", 0.1248, 0.25, 0.1408], ["Mg", "4c", 0.4112, 0.25, 0.8927], ["Te", "4c", 0.1259, 0.25, 0.7535], ["Te", "4c", 0.2201, 0.25, 0.4765]], "relaxed_in": "r²SCAN+rVV10", "starting_structure": "a calculated one from the Alexandria database"}, "ground_state": {"method": "r²SCAN+rVV10", "program": "dft", "energy_above_hull_meV_per_atom": 37, "magnetic_order": "none"}, "notes_on_the_results": {"notes": ["The field's first k-mesh was too coarse, so HSE06's response is from a finer one."]}, "run_times": {"this_property": ["HSE06 single point (16 atoms, 8 k-points): 19 s on 16 vCPUs (AMD EPYC).", "HSE06 DFPT permittivity and Born charges with their ground state (16 atoms, 8 k-points): 12 min on 32 vCPUs (AMD EPYC).", "r²SCAN DFPT permittivity and Born charges with their ground state (16 atoms, 8 k-points): 90 s on 16 vCPUs (AMD EPYC).", "r²SCAN DFPT permittivity and Born charges with their ground state (16 atoms, 30 k-points, further k-points of its own for the field's response): 3.6 min on 4 vCPUs (AMD EPYC 9R45).", "HSE06 DFPT permittivity and Born charges with their ground state (16 atoms, 30 k-points, further k-points of its own for the field's response): 4.2 min on 32 vCPUs (AMD EPYC).", "Together these used 9.5 vCPU-hours."]}}